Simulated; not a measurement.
{"formula": "In2Si2O7", "space_group": "C2/m", "property": "point defect", "of": {"defect": "In vacancy"}, "method": {"name": "r²SCAN supercell at one k-point, searched from several starting structures in PBEsol, corrected for its size, and set against HSE06's band edges", "program": "VASP 6.6.1, with our DFT code for the band edges and the permittivity, and pydefect 0.10.1 for the correction", "known_error": "This sort of defect wasn't checked systematically, but donors' levels deeper than 0.1 eV were 0.4 eV from measured ones on average, and anion vacancies' 0.6 eV, and localised holes were up to 0.8 eV too deep; formation energies were 0.5 eV off for Schottky and Frenkel pairs, nearly all in halides, and a like calculation of neutral oxygen vacancies was 0.8 eV off."}, "notes": ["Charges from +3 to −3 were calculated, in a supercell of 88 atoms whose images lie 10.3 Å apart. There, at one mean-value k-point, away from Γ, VASP relaxed 61 defect structures with PBEsol, and then, with r²SCAN, the best at each charge that the defect held. A relaxation stops, often at its first step in the second functional, once it is predicted to gain under 4 meV more in the first or 8 meV in the second, and that gain is counted. One that runs out of steps may have up to 50 meV left. The size correction (after Kumagai and Oba) uses a static permittivity of 7.6 to 10.3 by axis.", "At a charge of −1 or above, the vacancy's holes can bond the anions around it in many ways. So further starting structures brought those anions together, or moved one towards the empty site. The most promising new structures, if any, were also relaxed in r²SCAN, and count where it finds them clearly lower. A still lower one isn't ruled out.", "The remaining notes are on the crystal's structure and ground state.", "The gap in r²SCAN is typically 20 to 30% too narrow, by our tests."], "caution": "Some of these results are doubtful; see the notes after them.", "values": {"host_band_gap_eV": 4.71, "stable_charges": null, "transition_levels": [{"charges": "-1/-2", "above_valence_band_eV": null, "below_conduction_band_eV": null}, {"charges": "-2/-3", "above_valence_band_eV": 3.1, "below_conduction_band_eV": 1.61, "kind": "hole localised at the defect"}], "formation_energy_with_fermi_level_at_valence_band_top_eV": {"+2": 5.04, "+1": 5.9, "0": 7.39, "-1": null, "-2": 10.5, "-3": 13.61}, "formation_energy_with_fermi_level_in_mid_gap_eV": 5.79, "growth_for_these_energies": {"favours_the_defect": "most", "chemical_potentials_from_elements_at_0_K_eV": {"In": -3.1}, "in_equilibrium_with": ["O₂ gas at 1000 K and 1 bar", "solid SiO₂ from the Materials Project"]}, "opposite_growth": {"chemical_potentials_from_elements_at_0_K_eV": {"In": 0.0}, "in_equilibrium_with": ["elemental In"], "adds_to_formation_energy_eV": 3.09}, "unpaired_electrons": {"-2": 1, "-3": 0}, "capture_of_a_carrier": {"charge_before": -2, "captures": "electron", "zero_phonon_line_eV": 1.61, "relaxation_energy_eV": 1.25, "mean_phonon_energy_meV": 74, "huang_rhys_factor": 16.9, "classical_barrier_to_nonradiative_capture_eV": 0.03, "emission_peak_if_radiative_eV": null, "emission_width_at_300_K_eV": null}}, "structure": {"cell": {"a": 6.65, "b": 8.634, "c": 4.711, "beta": 102.82}, "sites": [["In", "4g", 0, 0.3078, 0], ["Si", "4i", 0.2201, 0, 0.4101], ["O", "2c", 0, 0, 0.5], ["O", "4i", 0.3897, 0, 0.7171], ["O", "8j", 0.2348, 0.1557, 0.2186]], "relaxed_in": "r²SCAN", "starting_structure": "a measured one from the Crystallography Open Database"}, "ground_state": {"method": "r²SCAN", "program": "our DFT code", "energy_above_hull_meV_per_atom": 0, "magnetic_order": "none"}, "notes_on_the_results": {"notes": ["Aligned by the mean electrostatic potential, HSE06's valence-band top lies 0.79 eV below r²SCAN's, and its conduction-band bottom 0.29 eV above r²SCAN's, whose gap is 3.64 eV with the supercell's settings. Unless it is said below, a deep level stays put while those edges move, so its depth changes by that edge's shift.", "The level (−1/−2) isn't given: a further hole may well be held like the one before it, but this method can't show how deeply. At the level (−2/−3) the hole is localised on a single O (one with 1 In and 1 Si neighbours). Its energy is taken from the orbital that it empties, in the distorted cell with that orbital filled, since r²SCAN would spread it out, and moves with the valence-band top from r²SCAN to HSE06.", "At a charge of −3, its 6 nearest O (at first 2.12 to 2.25 Å away) move by 0.1 to 0.6 Å outwards. At a charge of 0, with one unpaired electron and 73% of the atoms' spin on one O, one O atom nearby moves 1.8 Å, and then has 1 O at 1.37 Å, while 2 other O atoms move 0.9 Å away from the site. At a charge of +1, one O atom nearby moves 1.8 Å towards the site, and then has 2 O at 1.44 to 1.49 Å. At a charge of +2, with one unpaired electron and 56% of the atoms' spin on one O, one O atom nearby moves 2.6 Å, into the empty site, and then has 2 O at 1.44 to 1.48 Å. At a charge of −2 the defect has the localised hole. 77% of its orbital is on one O, with 13% on another O nearby. The first O's bond to Si, of 1.57 Å, lengthens by 0.08 Å, and its bond to In, of 2.04 Å, lengthens by 0.18 Å. Farther out, one O at 2.67 Å moves most, by 0.22 Å inwards.", "At a charge of +3 it or the atoms near it can rearrange, but the best such structure that was found misses being stable by 0.07 eV where it comes nearest: one O atom nearby moves 2.4 Å, into the empty site, and then has 2 O at 1.45 to 1.48 Å, and 5 atoms have between them formed 3 O–O bonds of 1.45 to 1.49 Å.", "At a charge of −2 the defect can capture an electron from the conduction-band bottom, which frees 1.61 eV. The atoms then move, by 2.4 amu^½ Å in mass-weighted distance, and give 1.25 eV to phonons, so the emission peaks at 0.36 eV. Of that relaxation, 0.32 eV is the correction for the cell's size, mostly for the ions' polarisation beyond it. The motion and its forces are only those within the cell. By the forces that set off that motion, the phonons' mean energy is 74 meV, and so the Huang–Rhys factor is 17. That makes the band 0.72 eV wide at half its height in the cold, and 0.76 eV at 300 K. The two states' parabolas cross 0.03 eV up, which is the classical barrier to capture without light. Any error in HSE06's gap passes into these energies. Stiff modes rule the phonons' mean energy, so the Huang–Rhys factor is a lower bound. By these energies so much of what the capture frees goes to phonons that it would hardly give light, so its peak and width are only for information. In our tests in GaN, this method's emission peaks were 0.15 to 0.9 eV too low.", "These further numbers aren't settled. A state at a charge of −1 isn't counted, since this method can't put a further, loosely held hole on the same footing as the trapped first one. If it is counted, then by r²SCAN's own states, at +3, +2, +1, 0, −1, −2 and −3, without the trapped one, the metastable (−1/−2) lies 1.88 eV above the valence-band top, and (0/−2) lies 1.89 eV above the valence-band top.", "By this method a hole also traps itself in the perfect crystal, by 0.91 eV, so no more than the rest of its depth binds it to the defect. Whether a charge more positive than −1 is stable isn't known, since that turns on an energy that this method can't give.", "These numbers aren't settled, and are only for information. The charges that came out stable are +2, +1, 0, −2 and −3. With the Fermi level at the valence-band top, the formation energy came out at 5.10 eV at a charge of +3 and 10.25 eV or less at −1. A bound isn't a run's energy, but that of the next charge with a weakly bound carrier added. Counted from the valence-band top, the runs put the level (+2/+1) at 0.86 eV, the level (+1/0) at 1.49 eV and the level (0/−2) at 1.56 eV.", "O₂ is taken as no richer than at 1000 K and 1 bar, and all else is at 0 K. With the Fermi level less than 0.18 eV below the conduction-band bottom its energy is below zero, so it would form until it had pushed the Fermi level back.", "The size correction reaches 2.9 eV, so the energy at a charge of −3 is less sure. Only the nearest neighbours are listed, so longer bonds may be left out. HSE06 often makes so wide a gap too narrow, by a few tenths of an eV or, in the widest, by over 2 eV, so levels may lie further from one edge or both than is given, and one just inside the true gap may be missed. The edges' error also passes into the formation energies of charged states, and of those with a shallow or localised carrier."]}, "run_times": {"this_property": ["Our DFT code, r²SCAN single point (11 atoms, 80 k-points): 7 s on 4 vCPUs (AMD EPYC).", "Our DFT code, HSE06 single point with band energies (11 atoms, 48 k-points, bands at 3 k-points): 27 s on 16 vCPUs (AMD EPYC).", "Our DFT code, r²SCAN single point with band energies (11 atoms, 144 k-points, bands at 4 k-points): 11 s on 4 vCPUs (AMD EPYC).", "Our DFT code, r²SCAN DFPT Γ-point phonons, permittivity and Born charges with their ground state (11 atoms, 80 k-points, further k-points of its own for the field's response): 21 s on 16 vCPUs (AMD EPYC).", "pydefect, finite-size charge corrections, 74 runs: 2 to 5 s each on 4 vCPUs, summing to 3.1 min.", "Its runs, timed or not, include those on the perfect crystal, and any on an element, but not those behind its hull of competing phases."]}}